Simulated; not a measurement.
{"formula": "BiSnMoO6", "space_group": "P4_2nm", "property": "electric field gradients and quadrupole couplings", "method": {"name": "r²SCAN+U (U = 2.7 eV on Mo)", "program": "dft", "known_error": "In our tests on 74 crystals, none a known magnet or with a U, 83 quadrupole couplings lay typically 10% from the measured ones, but small ones can be far off, and in four salts with nearly degenerate d orbitals Fe's Mössbauer splittings were mostly 1.6 to 3 times too large."}, "notes": ["The gradients are for atoms at rest. Vzz is the tensor's principal value of largest size. A coupling is the size of eQVzz/h, for the isotope's tabulated quadrupole moment Q (Stone, IAEA, INDC(NDS)-0833, 2021, and for Bi arXiv:2503.19488). A site's number counts its element's sites in the structure's order. The gradients are calculated with harder PAW data than usual, which can change the gradients at elements other than Bi by about a tenth.", "Spin–orbit coupling is left out, which can move the gradients at and beside Bi and Sn. In our tests it moved some heavy elements' by next to nothing, and Bi's in Bi₂Se₃ by over half.", "The gradients are those of the magnetic state, whose order, uneven filling of the orbitals or slight distortion can give a site a gradient or an asymmetry that the structure's symmetry forbids. Where it makes a site's atoms differ, the largest is given. An NQR line leaves out the hyperfine field of that order, which would split it.", "The remaining notes are on the crystal's structure and ground state.", "The gap in r²SCAN+U may be too narrow, but a U on Mo or W can also open a gap in a crystal that is really a metal.", "r²SCAN+U can choose the wrong magnetic order, or give one to a crystal that really has none.", "A U can give moments to a compound with one d electron that really has none, as it does the metal SrVO₃, and VO₂, whose ions really pair."], "caution": "Some of these results are doubtful; see the notes after them.", "structure": {"cell": {"a": 4.886, "c": 9.948}, "sites": [["Bi", "2a", 0, 0, 0], ["Sn", "2a", 0, 0, 0.3417], ["Mo", "2a", 0, 0, 0.671], ["O", "4c", 0.1737, 0.1737, 0.5136], ["O", "4c", 0.2048, 0.2048, 0.8279], ["O", "4c", 0.2288, 0.2288, 0.1981]], "relaxed_in": "r²SCAN+U (U = 2.7 eV on Mo)", "starting_structure": "a calculated one from the Alexandria database"}, "values": {"sites": {"Bi": {"Vzz_1e21_V_per_m2": 18.1, "asymmetry": 0.13, "Vzz_axis": "at right angles to c", "isotope": "209Bi", "quadrupole_coupling_size_MHz": 185, "highest_NQR_line_MHz": 30.8}, "Sn": {"Vzz_1e21_V_per_m2": -8.46, "asymmetry": 0.81}, "Mo": {"Vzz_1e21_V_per_m2": -5.84, "asymmetry": 0.54, "isotope": "95Mo", "quadrupole_coupling_size_MHz": 3.1, "highest_NQR_line_MHz": 0.886}, "O1": {"Vzz_1e21_V_per_m2": 4.47, "asymmetry": 0.73, "isotope": "17O", "quadrupole_coupling_size_MHz": 2.77, "highest_NQR_line_MHz": 0.766}, "O2": {"Vzz_1e21_V_per_m2": -9.51, "asymmetry": 0.66, "isotope": "17O", "quadrupole_coupling_size_MHz": 5.89, "highest_NQR_line_MHz": 1.65}, "O3": {"Vzz_1e21_V_per_m2": 4.93, "asymmetry": 0.95, "isotope": "17O", "quadrupole_coupling_size_MHz": 3.05, "highest_NQR_line_MHz": 0.813}}}, "ground_state": {"method": "r²SCAN+U", "program": "dft", "energy_above_hull_meV_per_atom": 120, "magnetic_order": "ferromagnetic"}, "notes_on_the_results": {"notes": ["By Löwdin's projections, Bi's p orbital along the axis of Vzz holds 0.48 electrons, and the two across it 0.53 each on average. These counts move charge from anions to cations, so they compare only between sites with like neighbours, and to about 0.03 electron. So small an imbalance says little about the gradient.", "Where the asymmetry is near 1, Vzz's sign and axis say little.", "The remaining notes are on the crystal's structure and ground state.", "The electrons with a U may settle in several states, and this is the lowest that a search found in this cell."]}, "run_times": {"this_property": ["r²SCAN+U single point with electric field gradients (18 atoms, 200 k-points, spin-polarised, 800 eV cutoff): 40 s on 16 vCPUs (AMD EPYC).", "r²SCAN+U single point (18 atoms, 200 k-points, spin-polarised): 26 s on 16 vCPUs (AMD EPYC).", "Together these used 18 vCPU-minutes."]}}